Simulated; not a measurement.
{"formula": "C4H8Cl2O2Sn", "space_group": "P2_1/c", "property": "Mössbauer parameters", "of": {"nucleus": "119Sn"}, "method": {"name": "r²SCAN+rVV10", "program": "dft", "known_error": "In our tests its isomer shifts missed 27 measured ones by 0.12 mm/s on average, and its splittings were typically a quarter off, and too large for tin(II)."}, "notes": ["The parameters are for atoms at rest. Velocities are for the γ ray of 23.87 keV. The splitting has the sign of eQVzz, for the excited level's tabulated quadrupole moment Q of −132 mb (Stone, IAEA, INDC(NDS)-0833, 2021).", "The isomer shift is against CaSnO₃ or SnO₂, from the density at the nucleus by a straight line that is fitted to the measured shifts of 27 sites. How well it ranks similar crystals hasn't been tested.", "Spin–orbit coupling is left out, which can move the gradients at and beside Sn. In our tests it moved some heavy elements' by next to nothing, and Bi's in Bi₂Se₃ by over half.", "The remaining notes are on the crystal's structure and ground state.", "The gap in r²SCAN+rVV10 is typically 20 to 30% too narrow, by our tests."], "values": {"sites": {"Sn": {"isomer_shift_mm_per_s": 1.46, "quadrupole_splitting_mm_per_s": 4.17, "Vzz_1e21_V_per_m2": -48.9, "asymmetry": 0.43, "Vzz_axis": "at 19° to its shortest bond (to C)"}}}, "structure": {"cell": {"a": 6.723, "b": 9.917, "c": 12.293, "beta": 99.27}, "sites": [["Sn", "4e", 0.0716, 0.164, 0.2683], ["H", "4e", 0.0282, -0.0025, 0.0976], ["H", "4e", 0.0482, 0.6298, 0.0383], ["H", "4e", 0.1182, 0.1551, 0.0557], ["H", "4e", 0.2128, 0.7491, 0.117], ["H", "4e", 0.2426, 0.5731, 0.1456], ["H", "4e", 0.2886, 0.0409, 0.1354], ["H", "4e", 0.4682, 0.6594, 0.9977], ["H", "4e", 0.4545, 0.1742, 0.6331], ["C", "4e", 0.1349, 0.079, 0.1203], ["C", "4e", 0.1347, 0.6532, 0.1189], ["C", "4e", 0.2493, 0.599, 0.8599], ["C", "4e", 0.4199, 0.6884, 0.912], ["O", "4e", 0.0833, 0.6426, 0.8113], ["O", "4e", 0.2902, 0.0256, 0.3689], ["Cl", "4e", 0.3273, 0.1731, 0.8302], ["Cl", "4e", 0.3568, 0.6378, 0.407]], "relaxed_in": "r²SCAN+rVV10", "starting_structure": "a measured one from the Crystallography Open Database"}, "ground_state": {"method": "r²SCAN+rVV10", "program": "dft", "energy_above_hull_meV_per_atom": 179, "magnetic_order": "none"}, "notes_on_the_results": {"notes": ["By Löwdin's projections, Sn's valence shell holds 1.09 s and 1.57 p electrons, of which the p orbital along the axis of Vzz holds 0.67 electrons, and the two across it 0.45 each on average. These counts move charge from anions to cations, so they compare only between sites with like neighbours, and to about 0.03 electron. In our tests such counts followed large changes of a gradient, but not always those of about 10%. In a few test crystals an s electron was worth about +3.6 mm/s of shift, and a p electron −0.4.", "The remaining notes are on the crystal's structure and ground state.", "Its volume ends 7% smaller than in the measured structure from which it began. The calculation leaves out thermal and zero-point expansion."]}, "run_times": {"this_property": ["r²SCAN+rVV10 single point with electric field gradients (68 atoms, 60 k-points): 29 s on 16 vCPUs (AMD EPYC).", "r²SCAN+rVV10 single point (68 atoms, 60 k-points): 55 s on 16 vCPUs (AMD EPYC).", "Together these used 22 vCPU-minutes."]}}